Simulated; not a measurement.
{"title": "The resistivity that dilute Zn adds to NiSi", "method": "Plane-wave PAW DFT in our DFT code, at 570 eV with a Fermi–Dirac smearing of 0.1 eV. In a small cell of 64 sites, r²SCAN relaxed each defect from one or more shaken starts with no symmetry, and the lowest end was searched for lower electronic and magnetic states in each functional but LAK, which is run without spin, and only where r²SCAN finds no moment. A moment that gains under 0.01 eV is dropped. That form, and up to two within 0.2 eV of it, were then relaxed with their symmetry held in a large cell of 192 sites at the crystal's own lattice, which chose between them. The resistivity is that of a lone defect in the infinite metal, to all orders in the large cell's self-consistent potential (on 3×3×3 k-points), and is averaged over its equivalent sites and orientations. One at.% is one defect for each 100 of the crystal's atoms. PBEsol, RPBE and LAK take the same structure, scaled to their own volume of the crystal. It's the cold, dilute limit, with no phonons, clusters or Kondo effect, and with no spin–orbit coupling unless that is named.", "our tests": "In our r²SCAN tests on about ten symmetric defects in six good metals, a denser mesh or a smearing of 0.04 eV changed the resistivity by at most 2%, and a cell of half the size by at most 4% (or 5% for one very weak scatterer). On 28 impurities' places, about twice as many fresh starts of the same kinds found nothing lower by more than about 0.01 eV, but other kinds of start often did. The functionals' spread is no bound on the error. Where H, B, C, N, O, F, P, S, Cl or Ar stands for a host atom, it was also searched from farther off that site. That found a lower form or pair at about one site in five, as their records say. Other guests had that search only in a few roomy hosts. About 600 of the searched sites also had a wider search in VASP, which led to a still lower form or pair at about 4% of them, so some of the rest probably have one too.", "lab check": "This method passed its lab check on elemental metals. The main method differed from the measured residual resistivities of 67 solutes and vacancies, in 12 elemental metals, by 30% on average, where our limit for passing is 35%. The 6 vacancies were off by a factor of 1.6 on average (5 too high), and the 12 solutes in cobalt by a factor of 1.6 on average (11 too low). The worst was a magnetic solute, too low by a factor of 4.9 in r²SCAN, but within a quarter in three other functionals. The main method differed from 6 less certain values, among them Ru's only two, by a factor of 2.3 on average. We found no measurement for Rh, Ir or a compound.", "host": {"formula": "NiSi", "structure": "MnP type", "space group": "Pnma (62)", "a, b and c in r²SCAN, Å": [5.112, 3.343, 5.573]}, "defects": [{"defect": "Zn on the Ni site", "the added resistivity in the dilute limit, in µΩ·cm per at.%, as a mean over directions": {"r²SCAN": 6.15, "PBEsol": 5.73, "RPBE": 5.93, "LAK": 6.77}, "the methods' range, as % of their mean": 17, "that resistivity along each axis, in r²SCAN": {"a": 4.55, "b": 6.11, "c": 7.78}, "that resistivity from the small cell, in r²SCAN": {"relaxed": 6.52, "with the host's atoms left on their sites": 9.15}, "the relaxed defect, in r²SCAN": {"nearest atoms' distances from it, Å (and those of their sites in the perfect crystal)": ["1 Si at 2.38 (2.24)", "2 Si at 2.47 (2.35)", "2 Si at 2.49 (2.36)", "1 Si at 2.53 (2.42)", "1 Ni at 2.59 (2.64)", "2 Ni at 2.64 (2.64)", "1 Ni at 2.65 (2.69)"], "largest move of a host atom, Å": 0.14, "distance from the site's middle, Å": 0.07, "swelling of the crystal at a fixed number of sites, Å³, from the stress": 6.0, "Bader charge, e": 0.12, "host atoms' median Bader charges, e": {"Ni": -0.52, "Si": 0.52}}, "search": {"starts": 1}}, {"defect": "Zn on the Si site", "the added resistivity in the dilute limit, in µΩ·cm per at.%, as a mean over directions": {"r²SCAN": 3.52, "PBEsol": 3.33, "RPBE": 3.49, "LAK": 3.72}, "the methods' range, as % of their mean": 11, "that resistivity along each axis, in r²SCAN": {"a": 2.67, "b": 3.76, "c": 4.12}, "that resistivity from the small cell, in r²SCAN": {"relaxed": 3.76, "with the host's atoms left on their sites": 4.46}, "the relaxed defect, in r²SCAN": {"nearest atoms' distances from it, Å (and those of their sites in the perfect crystal)": ["1 Ni at 2.38 (2.31)", "2 Ni at 2.41 (2.27)", "2 Ni at 2.44 (2.36)", "1 Ni at 2.50 (2.45)", "2 Si at 2.65 (2.69)"], "largest move of a host atom, Å": 0.14, "distance from the site's middle, Å": 0.08, "swelling of the crystal at a fixed number of sites, Å³, from the stress": 1.2, "Bader charge, e": 0.33, "host atoms' median Bader charges, e": {"Ni": -0.52, "Si": 0.52}}, "search": {"starts": 1}}], "where it sits": {"about": "Each place's energy over the lowest one's, in eV, with any host atom that it replaces returned to the crystal. Vibrations are left out, and this doesn't say how much dissolves. The energies depend on the host's chemical potentials, and are given at the two outer bounds, where one of its own point defects costs nothing. A compound that forms a second phase first can stop an eV or more short of either. A functional is left out if those defects lack it, or if in it they would form by themselves. A place that is lowest at both bounds is lowest at any composition, and otherwise these don't settle it.", "at the bound that is rich in Ni": {"on the Ni site": {"r²SCAN": 3.11, "PBEsol": 2.99, "RPBE": 2.78}, "on the Si site": {"r²SCAN": 0.0, "PBEsol": 0.0, "RPBE": 0.0}}, "at the bound that is rich in Si": {"on the Ni site": {"r²SCAN": 0.0, "PBEsol": 0.0, "RPBE": 0.0}, "on the Si site": {"r²SCAN": 1.1, "PBEsol": 1.14, "RPBE": 0.96}}, "halfway between those": {"on the Ni site": {"r²SCAN": 1.0, "PBEsol": 0.92, "RPBE": 0.91}, "on the Si site": {"r²SCAN": 0.0, "PBEsol": 0.0, "RPBE": 0.0}}}, "series": ["The resistivity of Zn in place of an atom in conductors for wiring", "The resistivity of foreign atoms on the Ni site of NiSi", "The resistivity of foreign atoms on the Si site of NiSi"], "structures, in r²SCAN": {"crystal": {"primitive vectors, Å": [[0.0, -3.3428, 0.0], [-5.1118, 0.0, 0.0], [0.0, 0.0, -5.5733]], "atoms, Å": ["Ni -5.0729 -2.5071 -1.7332", "Ni -2.5949 -0.8357 -4.5198", "Ni -0.039 -0.8357 -3.8401", "Ni -2.517 -2.5071 -1.0535", "Si -4.1978 -2.5071 -5.1098", "Si -3.47 -0.8357 -2.3232", "Si -0.914 -0.8357 -0.4635", "Si -1.6419 -2.5071 -3.2501"], "supercell, in primitive vectors": [[-3, 2, 0], [-3, -2, 0], [3, 0, 2]]}, "Zn on the Ni site": {"place in the crystal, Å": [-5.073, -2.507, -1.733], "nearest atoms, from there": ["Zn 0.025 0 -0.067", "Si -1.779 0 -1.615", "Si -0.989 1.746 1.348", "Si -0.989 -1.746 1.348", "Si 0.919 0 2.302", "Si 1.685 -1.764 -0.634", "Si 1.685 1.764 -0.634", "Ni 2.512 0 0.654", "Ni -2.526 0 0.665", "Ni -0.07 1.661 -2.112", "Ni -0.07 -1.661 -2.112", "Ni 0.004 -3.325 0.005", "Ni 0.004 3.325 0.005", "Si 0.883 0 -3.394", "Si 3.424 0 -1.525", "Ni -0.083 -1.684 3.49", "Ni -0.083 1.684 3.49", "Si -3.503 1.677 -0.589", "Si -3.503 -1.677 -0.589", "Si -1.675 3.347 -1.51", "Si -1.675 -3.347 -1.51", "Ni 2.484 1.686 2.786", "Ni 2.484 -1.686 2.786", "Ni 2.483 -1.68 -2.802", "Ni 2.483 1.68 -2.802", "Si 0.885 3.353 2.205", "Si 0.885 -3.353 2.205"]}, "Zn on the Si site": {"place in the crystal, Å": [-4.198, -2.507, -5.11], "nearest atoms, from there": ["Zn 0.019 0 0.081", "Ni 1.737 0 -1.564", "Ni -0.902 0 -2.238", "Ni -1.018 1.781 1.326", "Ni -1.018 -1.781 1.326", "Ni 1.645 -1.745 0.602", "Ni 1.645 1.745 0.602", "Si -1.803 -1.656 -0.904", "Si -1.803 1.656 -0.904", "Si 2.529 0 1.804", "Si -2.528 0 1.832", "Si 0.715 1.65 -2.769", "Si 0.715 -1.65 -2.769", "Si 0.716 -1.683 2.757", "Si 0.716 1.683 2.757", "Si 0.001 -3.323 -0.01", "Si 0.001 3.323 -0.01", "Ni -0.874 0 3.363", "Ni -3.426 0 -1.517", "Si 3.288 1.669 -0.933", "Si 3.288 -1.669 -0.933", "Ni -3.518 1.679 0.592", "Ni -3.518 -1.679 0.592", "Ni 1.685 3.339 -1.523", "Ni 1.685 -3.339 -1.523", "Ni -0.876 3.342 -2.202", "Ni -0.876 -3.342 -2.202"]}}, "run_times": ["r²SCAN relaxation of the perfect crystal in our DFT code (8 atoms): 19 s on 8 vCPUs (AMD EPYC).", "r²SCAN relaxations from several starts, without symmetry, in our DFT code, 2 runs (64 atoms): 618 to 655 s each on 16 vCPUs (AMD EPYC 9755, Intel Xeon 6975P-C).", "r²SCAN search for lower electronic states in our DFT code, 2 runs (64 atoms): 351 to 475 s each on 16 vCPUs (AMD EPYC, Intel Xeon 6975P-C).", "PBEsol stresses of the perfect crystal, for its volume, in our DFT code (8 atoms): 35 s on 8 vCPUs (AMD EPYC).", "PBEsol search for lower electronic states in our DFT code, 2 runs (64 atoms): 198 to 202 s each on 16 vCPUs (AMD EPYC, Intel Xeon 6975P-C).", "RPBE stresses of the perfect crystal, for its volume, in our DFT code (8 atoms): 35 s on 8 vCPUs (AMD EPYC).", "RPBE search for lower electronic states in our DFT code, 2 runs (64 atoms): 330 to 358 s each on 16 vCPUs (Intel Xeon, Intel Xeon Platinum 8488C).", "r²SCAN relaxation in our DFT code, 2 runs (192 atoms): 278 to 342 s each on 16 vCPUs (AMD EPYC, AMD EPYC 9R45).", "r²SCAN residual resistivity in our DFT code, 6 runs (64 to 192 atoms): 261 to 826 s each on 16 vCPUs (AMD EPYC, Intel Xeon, Intel Xeon 6975P-C).", "PBEsol residual resistivity in our DFT code, 2 runs (192 atoms): 262 to 469 s each on 16 vCPUs (AMD EPYC, Intel Xeon 6975P-C).", "RPBE residual resistivity in our DFT code, 2 runs (192 atoms): 265 to 391 s each on 16 vCPUs (AMD EPYC, Intel Xeon 6975P-C).", "LAK stresses of the perfect crystal, for its volume, in our DFT code (8 atoms): 39 s on 8 vCPUs (AMD EPYC).", "LAK residual resistivity in our DFT code, 2 runs (192 atoms): 461 to 799 s each on 16 vCPUs (Intel Xeon, Intel Xeon 6975P-C).", "r²SCAN single point on the perfect supercell in our DFT code, 2 runs (64 to 192 atoms): 13 to 29 s each on 16 vCPUs (AMD EPYC).", "PBEsol single point on the perfect supercell in our DFT code (192 atoms): 24 s on 16 vCPUs (AMD EPYC).", "RPBE single point on the perfect supercell in our DFT code (192 atoms): 25 s on 16 vCPUs (AMD EPYC).", "r²SCAN stresses of the perfect crystal, for its volume, in our DFT code (8 atoms): 59 s on 8 vCPUs (AMD EPYC)."]}